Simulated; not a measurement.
{"formula": "Na2InVCl6", "space_group": "P1", "property": "band gap", "method": {"name": "HSE06, without phonons or spin–orbit coupling", "program": "dft", "known_error": "In our tests on 44 magnetic insulators of 3d metals, HSE06 missed the measured gap, mostly an edge of absorption, by 0.7 eV on average, and was usually too wide."}, "notes": ["The least direct gap is taken within one spin.", "HSE06 can hold up moments and open a false gap in a compound that is really a metal, as many with one d electron or a mixed valence are.", "HSE06 with spin–orbit coupling isn't set up here for magnets.", "Spin–orbit coupling, which is left out, may change this gap.", "Coordinates of k are in the reciprocal axes of the conventional cell.", "The remaining notes are on the crystal's structure and ground state.", "r²SCAN+U+rVV10 can choose the wrong magnetic order, or give one to a crystal that really has none.", "With a U, an order of the d orbitals can distort a crystal far more than it really does."], "caution": "The crystal's structure or ground state is in some doubt; see the notes after the results.", "values": {"band_gap_eV": 1.83, "gap_type": "indirect", "valence_top_at": "zone-boundary point k = (0, 0, 0.5)", "conduction_bottom_at": "zone-boundary point k = (0, 0.5, 0)", "least_direct_gap_eV": 1.9, "least_direct_gap_at": "zone-boundary point k = (0, 0, 0.5)", "band_gap_with_spin_orbit_eV": null, "sizes_of_the_largest_moments_within_atomic_spheres_μB": {"V": 1.76}}, "structure": {"cell": {"a": 6.804, "b": 6.822, "c": 7.373, "alpha": 62.68, "beta": 62.89, "gamma": 60.28}, "sites": [["Na", "1a", 0, 0, 0], ["Na", "1a", 0.4745, 0.4753, 0.5735], ["In", "1a", 0.1908, 0.1896, 0.4242], ["V", "1a", 0.6678, 0.6675, 0.9964], ["Cl", "1a", 0.0361, 0.7297, 0.7864], ["Cl", "1a", 0.2907, 0.6264, 0.2323], ["Cl", "1a", 0.4513, 0.0307, 0.7826], ["Cl", "1a", 0.6291, 0.8465, 0.2321], ["Cl", "1a", 0.7392, 0.4486, 0.7798], ["Cl", "1a", 0.8431, 0.2904, 0.2337]], "relaxed_in": "r²SCAN+U+rVV10 (U = 1 eV on V)", "starting_structure": "a calculated one from the Alexandria database"}, "ground_state": {"method": "r²SCAN+U+rVV10", "program": "dft", "energy_above_hull_meV_per_atom": 110, "band_gap_eV": 0.83, "magnetic_order": "ferromagnetic", "kind_of_order_is_decided_in_this_method": false}, "notes_on_the_results": {"notes": ["Both edges belong to the majority spin.", "The remaining notes are on the crystal's structure and ground state.", "The crystal's structure is within 0.1 Å of space group R3.", "The crystal's relaxation began in space group R3 with 10 atoms in the primitive cell, and didn't keep that symmetry.", "The magnetic order is undecided, since the lowest states are too close to rank with confidence.", "The gap depends on the order: in r²SCAN+U+rVV10 and on the same k-points, another state, with opposed spins and no net moment, has a gap that is 0.09 eV wider."]}, "run_times": {"this_property": ["HSE06 single point with band energies (10 atoms, 3×3×3 k-mesh, bands at 9 k-points, spin-polarised): 95 s on 16 vCPUs (Intel Xeon)."]}}